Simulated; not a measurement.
{"material": "amorphous SiO₂/largely crystalline HfO₂ with an oxide layer of 50% Ra and 50% Yb", "family": "dipole layers between amorphous silica and largely crystalline hafnia", "design": {"dopant": "Yb", "codopant": "Ra", "share": 50}, "added_cations_1e14_per_cm2": {"Ra": 3.63, "Yb": 3.63}, "method": "Learned potentials made this structure. NEP89 quenched the two films, and PET-MAD relaxed them, and then, with every mass set to 25 u, melted the middle of the stack at 5000 K, held it at 3200 K for 4.5 ps, cooled it to 1400 K in 9 ps and then to 100 K, and relaxed it. r²SCAN in VASP at 420 eV (PAW, Γ point, dipole correction) then relaxed it for up to 12 steps, towards 0.12 eV/Å. Atoms tagged 0 stayed where the potentials put them, and those tagged 2 moved as one body. A threshold shift is the vacuum step of a blank, which is the same stack with a layer of HfO₂, less this stack's. The learned potential is poor for open 4f shells, so it melted Lu in place of Yb, and only the DFT relaxation tells the two apart. There Yb is trivalent, with its 4f electrons held in the core, so their levels are left out of the gap. Our DFT code has no PAW file of Eu, Gd or Yb with 4f in the core, so VASP calculated these cells. The undoped ones are our DFT code's.", "check_against_measurements": "This method missed its check: for six elements, differences between mean shifts were 0.32 V off, where 0.25 was allowed and predicting no change gives 0.44. That supports a large change's direction, and not its size. The other quantities are unchecked. No measured shift was compared for Ra. No measured shift was compared for Yb.", "limits": "There is no silicon channel, gate metal or fixed charge, and the layer was put at the interface by hand. The potentials have no explicit long-range electrostatics. PET-MAD's energies favour large dipoles more than r²SCAN's do, so it probably exaggerates differences between layers. The slab's free faces can set its gap. The melt's height is fixed by an assumed volume for each oxide, which the added thickness mostly repeats.", "note": "This is one small glass. Its step scatters from glass to glass by 0.6 to 1.2 V, depending on the layer, so only the mean of many is a prediction. A state's shares are of its weight inside VASP's PAW spheres, and another division would give other shares.", "zero_of_the_shifts": "The blank only adds HfO₂ to HfO₂, which should shift nothing, yet its vacuum step lies 0.26 ± 0.05 V from that of the stack with no layer, for an unknown cause. So the zero of these shifts is unsure by about that much, and those from the blank were mostly more negative than the measured ones.", "threshold_shift_of_all_cells_V": {"mean": -0.791, "standard_error": 0.085, "cells": 128, "mean_from_the_stack_with_no_layer": -0.526}, "r2SCAN": {"vacuum_step_hafnia_less_silica_eV": -0.324, "slab_gap_eV": 3.537, "highest_filled_state_shares": {"Si": 0.0, "O": 0.93, "Hf": 0.07, "Yb": 0.0, "Ra": 0.0}, "lowest_empty_state_shares": {"Si": 0.0, "O": 0.23, "Hf": 0.76, "Yb": 0.0, "Ra": 0.01}, "threshold_shift_V": -0.837, "largest_force_left_eV_per_angstrom": 0.158, "dopants": {"Ra": {"effective_coordination_number": 6.36, "oxygen_bond_angstrom": 2.832, "share_of_its_oxygens_on_Si": 0.14, "share_of_its_oxygens_on_Hf": 0.95}, "Yb": {"effective_coordination_number": 5.02, "oxygen_bond_angstrom": 2.2, "share_of_its_oxygens_on_Si": 0.78, "share_of_its_oxygens_on_Hf": 0.33}}, "Si_O_Si_bridges": 40, "oxygens_on_one_Si": 16, "O_O_bonds": 0}, "structure_from_the_learned_potentials": {"cell_angstrom": [10.5, 10.5, 30.0], "elements": "Si Si O O Si O Si O Si Si O O O O O O Si O O Si O O Si O O O O O Si O O O O Si O O Si Si O O Si O Si Si O O Si Si O O O O O O Si O O O O O O O Si O O Si O Si Si O O Si O O O O O O Hf O Hf O O O Hf O O O O O O O Hf O O Hf O O O Hf O Hf Hf Hf Hf O Hf O Hf Hf O Hf O O O O O Hf O O Hf Hf O O Hf Hf O O O O O O O O O Hf Hf O O O Hf O Hf Hf Yb Ra O Yb Ra Yb O O Ra O O O O Yb Ra O O O", "tags": "010100001110000111011110010011111110011000011100010101100011100111101110222111122111211111221222111121221221211221212112212121111211122211211112111111111111111111", "positions_angstrom": [[4.026, 0.804, 6.185], [8.035, 3.528, 12.009], [7.85, 9.579, 5.339], [8.15, 6.402, 9.952], [6.425, 9.243, 6.097], [7.815, 1.216, 8.553], [9.622, 6.257, 6.015], [5.628, 2.714, 8.833], [4.714, 8.068, 10.825], [2.912, 2.691, 10.544], [2.241, 5.783, 12.132], [0.784, 2.546, 5.494], [5.471, 4.987, 5.546], [0.204, 5.222, 5.314], [9.85, 6.064, 7.633], [5.932, 7.732, 9.763], [6.881, 2.036, 9.563], [1.289, 10.208, 9.645], [6.724, 6.075, 7.607], [6.7, 6.404, 9.215], [10.187, 4.195, 9.487], [3.683, 4.042, 10.213], [10.475, 3.035, 10.523], [9.876, 7.841, 5.668], [8.093, 5.905, 5.505], [4.363, 9.676, 10.641], [2.8, 4.302, 5.434], [1.184, 4.244, 7.507], [8.583, 6.376, 11.54], [6.373, 0.871, 10.6], [1.296, 6.227, 9.522], [2.443, 2.022, 9.175], [10.109, 1.608, 9.937], [4.83, 4.127, 9.086], [5.849, 5.15, 9.757], [3.598, 0.368, 7.719], [8.024, 10.09, 8.463], [1.979, 6.87, 10.911], [8.113, 7.682, 12.342], [4.524, 2.376, 6.029], [1.084, 0.961, 5.798], [5.212, 10.276, 5.713], [9.383, 9.387, 5.909], [4.953, 0.478, 11.365], [5.057, 7.796, 12.38], [3.96, 1.752, 11.324], [1.238, 4.073, 5.895], [2.177, 0.593, 8.508], [4.113, 4.438, 7.686], [5.582, 0.155, 12.805], [6.049, 7.687, 5.698], [3.443, 7.25, 10.301], [2.629, 0.649, 5.317], [8.813, 9.794, 9.891], [7.52, 9.326, 15.51], [6.734, 9.429, 7.699], [9.28, 9.691, 7.514], [1.032, 0.646, 7.385], [7.673, 3.105, 10.468], [1.482, 3.12, 11.211], [1.276, 8.135, 11.599], [10.432, 10.447, 5.216], [4.257, 4.004, 6.129], [8.044, 7.764, 15.662], [7.68, 5.099, 12.245], [10.296, 0.019, 10.312], [10.029, 10.478, 11.919], [0.467, 5.274, 8.527], [2.041, 1.523, 14.001], [9.716, 3.377, 11.962], [2.445, 8.903, 14.669], [6.55, 6.152, 6.012], [5.507, 9.681, 23.972], [7.973, 8.262, 22.629], [2.958, 9.804, 24.085], [5.295, 3.507, 19.57], [1.583, 2.876, 20.239], [0.266, 1.131, 22.117], [1.155, 1.11, 19.233], [10.48, 9.832, 24.128], [9.809, 1.258, 23.775], [1.684, 3.082, 13.852], [0.228, 8.072, 22.005], [7.23, 6.098, 20.469], [9.576, 4.595, 23.642], [0.157, 8.75, 15.661], [3.375, 1.378, 14.951], [7.495, 2.171, 19.984], [5.964, 8.973, 15.146], [0.273, 4.687, 21.947], [3.069, 6.462, 24.013], [7.997, 4.41, 22.458], [5.447, 1.659, 20.095], [0.572, 2.921, 23.922], [8.442, 6.288, 24.103], [6.729, 9.866, 22.402], [7.618, 2.39, 13.03], [0.752, 0.853, 14.844], [5.417, 4.935, 22.027], [9.501, 8.263, 17.244], [5.537, 1.206, 22.166], [4.403, 9.692, 18.41], [4.212, 8.144, 23.523], [1.902, 2.917, 22.396], [7.33, 7.978, 19.727], [2.725, 8.171, 22.109], [1.614, 9.868, 22.479], [4.656, 5.822, 17.289], [4.264, 0.958, 23.776], [8.049, 0.45, 18.829], [1.608, 6.348, 20.308], [9.634, 7.937, 23.68], [0.382, 6.347, 23.984], [5.582, 8.096, 21.759], [2.802, 4.709, 22.168], [5.997, 0.758, 18.299], [5.79, 1.648, 24.784], [7.498, 4.172, 19.561], [6.311, 5.616, 14.984], [8.66, 2.867, 24.484], [6.938, 6.236, 22.586], [0.762, 4.633, 19.562], [8.048, 0.778, 23.054], [7.121, 4.388, 17.645], [4.332, 4.845, 23.677], [6.527, 6.121, 16.824], [8.994, 9.086, 19.236], [2.291, 0.4, 12.863], [1.375, 10.007, 20.45], [3.488, 2.922, 23.847], [6.925, 10.052, 20.383], [9.77, 1.408, 18.687], [0.713, 9.61, 18.004], [5.56, 6.674, 23.96], [2.742, 1.053, 22.254], [1.695, 6.372, 22.415], [0.798, 4.736, 12.917], [0.3, 7.014, 18.114], [6.02, 4.2, 24.464], [1.648, 4.42, 17.846], [1.608, 10.15, 16.246], [5.746, 8.202, 18.613], [1.136, 8.223, 19.547], [6.849, 2.715, 23.544], [0.822, 9.309, 13.228], [2.299, 6.569, 16.014], [7.99, 7.027, 18.082], [7.853, 0.361, 12.469], [4.018, 2.994, 17.013], [6.581, 7.198, 13.68], [0.403, 5.292, 14.721], [8.2, 10.151, 14.329], [4.254, 6.033, 19.868], [1.792, 1.43, 17.402], [2.995, 8.317, 18.933], [8.04, 9.995, 16.939], [3.711, 0.766, 19.495], [4.215, 9.975, 14.352], [10.026, 3.264, 16.183], [9.403, 4.305, 19.14], [10.088, 5.957, 11.825], [3.663, 9.879, 16.654]]}, "structure_after_r2SCAN": {"cell_angstrom": [10.5, 10.5, 30.0], "elements": "Si Si O O Si O Si O Si Si O O O O O O Si O O Si O O Si O O O O O Si O O O O Si O O Si Si O O Si O Si Si O O Si Si O O O O O O Si O O O O O O O Si O O Si O Si Si O O Si O O O O O O Hf O Hf O O O Hf O O O O O O O Hf O O Hf O O O Hf O Hf Hf Hf Hf O Hf O Hf Hf O Hf O O O O O Hf O O Hf Hf O O Hf Hf O O O O O O O O O Hf Hf O O O Hf O Hf Hf Yb Ra O Yb Ra Yb O O Ra O O O O Yb Ra O O O", "tags": "010100001110000111011110010011111110011000011100010101100011100111101110222111122111211111221222111121221221211221212112212121111211122211211112111111111111111111", "positions_angstrom": [[4.026, 0.804, 6.185], [8.013, 3.417, 12.021], [7.85, 9.579, 5.339], [8.178, 6.274, 9.958], [6.425, 9.243, 6.097], [7.815, 1.216, 8.553], [9.622, 6.257, 6.015], [5.628, 2.714, 8.833], [4.751, 7.984, 10.922], [2.904, 2.644, 10.547], [2.188, 5.595, 12.194], [0.784, 2.546, 5.494], [5.471, 4.987, 5.546], [0.204, 5.222, 5.314], [9.85, 6.064, 7.633], [5.979, 7.677, 9.853], [6.853, 1.998, 9.571], [1.306, 10.181, 9.631], [6.724, 6.075, 7.607], [6.721, 6.36, 9.235], [10.167, 4.156, 9.452], [3.679, 3.997, 10.234], [10.442, 2.973, 10.468], [9.876, 7.841, 5.668], [8.093, 5.905, 5.505], [4.376, 9.575, 10.68], [2.8, 4.302, 5.434], [1.184, 4.244, 7.507], [8.629, 6.252, 11.547], [6.327, 0.826, 10.584], [1.369, 6.121, 9.529], [2.452, 2.026, 9.147], [10.101, 1.533, 9.907], [4.81, 4.107, 9.095], [5.828, 5.132, 9.757], [3.598, 0.368, 7.719], [8.024, 10.09, 8.463], [1.995, 6.702, 10.974], [8.149, 7.569, 12.318], [4.524, 2.376, 6.029], [1.084, 0.961, 5.798], [5.212, 10.276, 5.713], [9.383, 9.387, 5.909], [4.927, 0.411, 11.39], [5.106, 7.781, 12.507], [3.921, 1.677, 11.328], [1.238, 4.073, 5.895], [2.177, 0.593, 8.508], [4.113, 4.438, 7.686], [5.578, 0.093, 12.819], [6.049, 7.687, 5.698], [3.501, 7.096, 10.464], [2.629, 0.649, 5.317], [8.796, 9.755, 9.885], [7.676, 9.025, 15.407], [6.734, 9.429, 7.699], [9.28, 9.691, 7.514], [1.032, 0.646, 7.385], [7.645, 3.072, 10.467], [1.448, 3.041, 11.167], [1.193, 7.966, 11.504], [10.432, 10.447, 5.216], [4.257, 4.004, 6.129], [8.235, 7.478, 15.318], [7.666, 4.998, 12.286], [10.307, -0.05, 10.319], [10.032, 10.363, 11.912], [0.467, 5.274, 8.527], [2.08, 1.098, 13.943], [9.688, 3.239, 11.929], [2.449, 8.445, 14.446], [6.55, 6.152, 6.012], [5.432, 8.579, 23.919], [7.898, 7.16, 22.576], [2.883, 8.703, 24.032], [5.229, 2.44, 19.595], [1.572, 1.8, 20.253], [0.208, 0.036, 22.083], [1.235, 0.044, 19.197], [10.406, 8.73, 24.075], [9.734, 0.156, 23.722], [1.76, 2.674, 13.775], [0.156, 6.975, 22.025], [7.227, 5.144, 20.373], [9.501, 3.493, 23.589], [0.191, 8.34, 15.484], [3.32, 0.733, 14.979], [7.426, 1.142, 20.007], [6.112, 8.718, 15.052], [0.205, 3.585, 21.909], [2.994, 5.36, 23.96], [7.922, 3.308, 22.405], [5.383, 0.59, 20.052], [0.498, 1.819, 23.869], [8.367, 5.186, 24.05], [6.654, 8.764, 22.349], [7.594, 2.248, 12.994], [0.799, 0.388, 14.765], [5.374, 3.838, 21.975], [9.592, 7.592, 16.98], [5.462, 0.104, 22.113], [4.462, 8.682, 18.264], [4.137, 7.042, 23.47], [1.827, 1.815, 22.343], [7.474, 6.958, 19.495], [2.65, 7.069, 22.056], [1.539, 8.766, 22.426], [4.463, 4.886, 17.264], [4.189, -0.144, 23.723], [8.132, -0.495, 18.901], [1.415, 5.349, 20.23], [9.559, 6.835, 23.627], [0.307, 5.246, 23.931], [5.416, 7.062, 21.776], [2.728, 3.607, 22.116], [6.025, -0.344, 18.345], [5.715, 0.546, 24.731], [7.387, 3.167, 19.586], [6.22, 5.358, 15.053], [8.585, 1.766, 24.431], [6.863, 5.134, 22.533], [0.665, 3.528, 19.652], [7.973, -0.324, 23.001], [6.941, 3.573, 17.724], [4.257, 3.743, 23.624], [6.316, 5.333, 16.949], [9.107, 8.129, 19.076], [2.33, 0.053, 12.736], [1.333, 8.885, 20.399], [3.414, 1.82, 23.794], [7.004, 8.872, 20.33], [9.841, 0.446, 18.837], [0.91, 8.807, 17.881], [5.486, 5.572, 23.907], [2.667, -0.049, 22.202], [1.621, 5.27, 22.362], [0.788, 4.423, 12.931], [0.375, 6.289, 17.724], [5.946, 3.099, 24.411], [1.54, 3.52, 17.949], [1.718, 9.581, 16.118], [5.814, 7.084, 18.392], [1.197, 7.216, 19.306], [6.775, 1.613, 23.491], [0.747, 9.022, 13.222], [2.41, 5.994, 15.907], [8.09, 6.212, 17.748], [7.839, 0.202, 12.485], [3.953, 2.236, 17.096], [6.708, 6.88, 13.738], [0.348, 4.809, 14.723], [8.281, 10.059, 14.35], [4.164, 5.071, 19.899], [1.79, 0.681, 17.411], [3.062, 7.29, 18.776], [8.202, 9.424, 16.922], [3.68, -0.338, 19.406], [4.269, 9.426, 14.152], [10.172, 2.606, 16.256], [9.291, 3.318, 19.169], [10.097, 5.749, 11.877], [3.7, 9.018, 16.562]]}, "run_times": ["melt and quench of 2 cells with the learned potential PET-MAD, 64 runs (162 atoms): 2,057 to 6,083 s each on 4 vCPUs (AMD EPYC, Intel Xeon).", "r²SCAN relaxation in VASP, 128 runs (162 atoms): 1,213 to 7,098 s each on 16 vCPUs (AMD EPYC, Intel Xeon).", "HSE06 single point in VASP, 4 runs (162 atoms): 1,849 to 2,240 s each on 16 vCPUs (AMD EPYC, Intel Xeon)."]}